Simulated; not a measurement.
{"material": "amorphous SiO₂/largely crystalline HfO₂ with an oxide layer of 75% Ra and 25% Y", "family": "dipole layers between amorphous silica and largely crystalline hafnia", "design": {"dopant": "Ra", "codopant": "Y", "share": 25}, "added_cations_1e14_per_cm2": {"Ra": 5.44, "Y": 1.81}, "method": "Learned potentials made this structure. NEP89 quenched the two films, and PET-MAD relaxed them, and then, with every mass set to 25 u, melted the middle of the stack at 5000 K, held it at 3200 K for 4.5 ps, cooled it to 1400 K in 9 ps and then to 100 K, and relaxed it. r²SCAN at 500 eV (PAW, Γ point, dipole correction) then relaxed it for up to 12 steps, towards 0.12 eV/Å. Atoms tagged 0 stayed where the potentials put them, and those tagged 2 moved as one body. The undoped stacks' and crystalline oxides' values were calculated beforehand in the DFT code, with the same PAW files. A threshold shift is the vacuum step of a blank, which is the same stack with a layer of HfO₂, less this stack's.", "check_against_measurements": "This method missed its check: for six elements, differences between mean shifts were 0.32 V off, where 0.25 was allowed and predicting no change gives 0.44. That supports a large change's direction, and not its size. The other quantities are unchecked. No measured shift was compared for Ra. Measured with Y alone, in other stacks: −0.14 V for 0.1 nm of its oxide, and −0.22 V for 0.7 nm (Zheng et al., IEEE Transactions on Electron Devices, 2022).", "limits": "There is no silicon channel, gate metal or fixed charge, and the layer was put at the interface by hand. The potentials have no explicit long-range electrostatics. PET-MAD's energies favour large dipoles more than r²SCAN's do, so it probably exaggerates differences between layers. The slab's free faces can set its gap. The melt's height is fixed by an assumed volume for each oxide, which the added thickness mostly repeats.", "note": "This is one small glass. Its step scatters from glass to glass by 0.6 to 1.2 V, depending on the layer, so only the mean of many is a prediction. A state's shares are as the DFT code divides it among the atoms, and another division would give other shares.", "zero_of_the_shifts": "The blank only adds HfO₂ to HfO₂, which should shift nothing, yet its vacuum step lies 0.26 ± 0.05 V from that of the stack with no layer, for an unknown cause. So the zero of these shifts is unsure by about that much, and those from the blank were mostly more negative than the measured ones.", "threshold_shift_of_all_cells_V": {"mean": -0.952, "standard_error": 0.089, "cells": 128, "mean_from_the_stack_with_no_layer": -0.687}, "r2SCAN": {"vacuum_step_hafnia_less_silica_eV": -1.233, "slab_gap_eV": 4.004, "highest_filled_state_shares": {"O": 0.93, "Si": 0.03, "Hf": 0.01, "Ra": 0.02, "Y": 0.0}, "lowest_empty_state_shares": {"O": 0.5, "Si": 0.02, "Hf": 0.33, "Ra": 0.13, "Y": 0.01}, "threshold_shift_V": -0.155, "largest_force_left_eV_per_angstrom": 0.464, "dopants": {"Ra": {"effective_coordination_number": 5.53, "oxygen_bond_angstrom": 2.769, "share_of_its_oxygens_on_Si": 0.46, "share_of_its_oxygens_on_Hf": 0.61}, "Y": {"effective_coordination_number": 5.16, "oxygen_bond_angstrom": 2.238, "share_of_its_oxygens_on_Si": 0.45, "share_of_its_oxygens_on_Hf": 0.55}}, "Si_O_Si_bridges": 43, "oxygens_on_one_Si": 10, "O_O_bonds": 0}, "structure_from_the_learned_potentials": {"cell_angstrom": [10.5, 10.5, 30.0], "elements": "O O O Si O O Si Si O O O O O O Si O O Si Si O O O Si O O Si Si Si Si O O O Si Si O O O O O O O O O Si O Si O O O O O O Si Si Si O Si O Si O Si O O Si O Si Si O O O O O O O Hf O O O Hf O O O Hf O O O O Hf Hf Hf O Hf Hf Hf O Hf Hf O Hf O Hf Hf O O O Hf Hf O O O O O Hf O O O Hf O O O Hf Hf O Hf O Hf Hf O O O O O O O O O Hf O O O O O O O Ra O O O O Y O O Y Ra Ra O Ra Ra O Ra O", "tags": "00101011101100111000011000001111010101111000110011001100011111110000110021212221121112122211212111211121221221111212221222212111111222112222121211111111111111111", "positions_angstrom": [[1.993, 1.491, 8.992], [4.124, 2.274, 7.595], [1.724, 2.861, 13.475], [9.264, 4.665, 6.071], [6.82, 6.57, 10.728], [5.684, 2.677, 5.564], [4.9, 8.942, 9.256], [3.084, 9.805, 14.322], [8.688, 0.359, 10.92], [8.797, 4.752, 7.626], [4.422, 5.728, 10.06], [2.407, 7.777, 12.104], [2.145, 7.383, 8.056], [10.11, 0.345, 8.748], [5.874, 6.156, 9.481], [10.026, 9.123, 12.662], [3.576, 3.303, 9.913], [0.971, 0.713, 7.985], [4.201, 2.12, 5.99], [4.209, 0.537, 5.628], [8.827, 8.846, 6.081], [2.478, 8.331, 14.714], [8.775, 10.071, 9.412], [0.707, 1.694, 6.702], [6.186, 9.282, 6.06], [2.077, 8.446, 6.823], [9.853, 7.606, 6.391], [4.667, 9.713, 6.448], [4.368, 0.035, 11.696], [0.513, 1.772, 15.541], [9.289, 6.291, 11.33], [6.555, 4.813, 8.851], [0.854, 7.152, 9.02], [9.957, 4.984, 10.604], [7.365, 2.613, 7.695], [5.25, 4.292, 12.011], [4.688, 10.034, 8.037], [4.91, 1.468, 11.966], [2.726, 4.776, 11.883], [0.957, 8.381, 10.089], [4.268, 9.704, 13.165], [10.065, 7.369, 8.017], [2.804, 2.816, 5.417], [7.881, 3.848, 8.612], [5.734, 7.608, 8.714], [9.266, 0.013, 12.473], [1.689, 9.894, 7.428], [1.978, 3.761, 7.694], [0.168, 4.131, 11.772], [3.556, 8.259, 9.807], [3.549, 8.567, 6.147], [7.71, 10.076, 8.084], [1.459, 4.303, 12.777], [4.04, 4.407, 10.983], [2.926, 2.761, 8.562], [8.186, 3.61, 5.398], [1.425, 3.113, 6.308], [2.821, 10.27, 11.132], [8.125, 7.435, 11.166], [8.549, 8.546, 10.041], [2.391, 8.722, 10.819], [8.056, 10.47, 13.636], [5.406, 9.708, 10.633], [0.914, 1.537, 13.999], [9.304, 6.249, 5.654], [7.235, 2.443, 6.072], [7.643, 9.903, 6.474], [7.726, 0.898, 5.782], [8.811, 3.912, 9.986], [0.604, 5.663, 9.653], [0.268, 4.088, 5.738], [0.856, 7.983, 5.839], [8.361, 4.955, 24.549], [8.726, 6.728, 18.993], [1.817, 3.202, 24.173], [9.229, 1.468, 21.003], [8.358, 1.455, 24.545], [0.345, 10.203, 22.788], [9.732, 8.452, 23.075], [4.055, 6.991, 18.431], [0.269, 3.346, 19.436], [0.343, 3.204, 22.786], [3.433, 6.767, 20.302], [8.061, 8.699, 16.675], [7.064, 4.622, 20.378], [3.068, 10.21, 22.59], [0.487, 6.827, 17.868], [1.817, 10.203, 24.176], [1.818, 6.701, 24.169], [7.068, 6.702, 24.177], [7.024, 2.829, 15.628], [5.268, 3.448, 20.017], [4.483, 8.455, 23.072], [1.73, 10.194, 20.649], [3.112, 8.455, 24.542], [5.378, 10.024, 20.016], [7.682, 6.6, 20.654], [4.413, 8.424, 20.989], [7.064, 3.202, 24.174], [3.251, 10.387, 19.513], [8.915, 3.326, 20.267], [9.113, 6.794, 16.929], [0.668, 1.454, 24.602], [3.612, 10.409, 15.693], [3.112, 4.952, 24.54], [9.731, 1.453, 23.074], [1.928, 3.351, 20.567], [5.92, 8.456, 24.602], [5.593, 3.202, 22.784], [1.751, 8.048, 20.221], [8.273, 2.875, 18.456], [1.855, 0.233, 13.8], [7.436, 4.066, 17.055], [3.07, 6.704, 22.586], [6.065, 8.155, 14.995], [5.596, 6.704, 22.787], [4.479, 1.452, 23.074], [0.67, 4.956, 24.599], [9.362, 4.809, 16.654], [8.319, 10.203, 22.591], [7.066, 10.203, 24.174], [9.729, 4.953, 23.075], [8.362, 8.453, 24.547], [7.911, 8.619, 14.482], [0.67, 8.45, 24.6], [0.211, 6.737, 19.911], [8.679, 10.044, 20.464], [5.173, 1.521, 20.759], [9.55, 7.457, 15.017], [5.703, 3.715, 18.115], [4.403, 5.033, 20.95], [8.318, 6.703, 22.591], [0.346, 6.702, 22.78], [5.919, 4.953, 24.599], [5.28, 9.646, 18.089], [1.767, 5.464, 20.261], [4.482, 4.953, 23.07], [5.917, 1.452, 24.6], [3.064, 3.198, 22.587], [3.11, 1.454, 24.55], [3.348, 3.124, 19.282], [8.315, 3.206, 22.59], [1.514, 1.531, 21.156], [5.598, 10.204, 22.781], [5.072, 1.456, 16.859], [7.128, 6.06, 16.845], [6.96, 8.472, 20.444], [9.566, 8.176, 20.999], [10.494, 10.139, 19.422], [5.938, 7.844, 17.139], [7.28, 0.28, 19.365], [10.143, 1.312, 12.968], [0.776, 7.545, 13.527], [4.834, 6.913, 12.997], [9.253, 0.724, 17.184], [1.198, 5.404, 13.916], [2.358, 8.811, 17.442], [1.32, 4.205, 16.773], [9.562, 5.223, 20.959], [6.957, 2.627, 12.799], [7.616, 7.851, 12.64]]}, "structure_after_r2SCAN": {"cell_angstrom": [10.5, 10.5, 30.0], "elements": "O O O Si O O Si Si O O O O O O Si O O Si Si O O O Si O O Si Si Si Si O O O Si Si O O O O O O O O O Si O Si O O O O O O Si Si Si O Si O Si O Si O O Si O Si Si O O O O O O O Hf O O O Hf O O O Hf O O O O Hf Hf Hf O Hf Hf Hf O Hf Hf O Hf O Hf Hf O O O Hf Hf O O O O O Hf O O O Hf O O O Hf Hf O Hf O Hf Hf O O O O O O O O O Hf O O O O O O O Ra O O O O Y O O Y Ra Ra O Ra Ra O Ra O", "tags": "00101011101100111000011000001111010101111000110011001100011111110000110021212221121112122211212111211121221221111212221222212111111222112222121211111111111111111", "positions_angstrom": [[1.993, 1.491, 8.992], [4.124, 2.274, 7.595], [1.727, 3.087, 13.606], [9.264, 4.665, 6.071], [6.798, 6.633, 10.659], [5.684, 2.677, 5.564], [4.929, 8.924, 9.223], [3.33, 9.921, 14.305], [8.694, 0.475, 10.848], [8.797, 4.752, 7.626], [4.396, 5.751, 9.967], [2.441, 7.835, 12.073], [2.145, 7.383, 8.056], [10.11, 0.345, 8.748], [5.862, 6.163, 9.43], [10.068, 9.295, 12.56], [3.539, 3.334, 9.913], [0.971, 0.713, 7.985], [4.201, 2.12, 5.99], [4.209, 0.537, 5.628], [8.827, 8.846, 6.081], [2.57, 8.536, 14.679], [8.768, 10.116, 9.398], [0.707, 1.694, 6.702], [6.186, 9.282, 6.06], [2.077, 8.446, 6.823], [9.853, 7.606, 6.391], [4.667, 9.713, 6.448], [4.432, 0.089, 11.588], [0.41, 1.814, 15.489], [9.258, 6.309, 11.207], [6.56, 4.814, 8.831], [0.854, 7.152, 9.02], [9.959, 4.992, 10.571], [7.365, 2.613, 7.695], [5.21, 4.39, 11.962], [4.688, 10.034, 8.037], [4.992, 1.524, 11.797], [2.692, 4.872, 11.848], [0.981, 8.393, 10.067], [4.363, 9.782, 13.049], [10.065, 7.369, 8.017], [2.804, 2.816, 5.417], [7.881, 3.848, 8.612], [5.73, 7.598, 8.625], [9.381, 0.211, 12.362], [1.689, 9.894, 7.428], [1.978, 3.761, 7.694], [0.156, 4.185, 11.773], [3.58, 8.26, 9.77], [3.549, 8.567, 6.147], [7.71, 10.076, 8.084], [1.438, 4.453, 12.77], [3.997, 4.478, 10.948], [2.926, 2.761, 8.562], [8.186, 3.61, 5.398], [1.425, 3.113, 6.308], [2.873, 10.306, 11.053], [8.124, 7.476, 11.079], [8.579, 8.593, 9.991], [2.426, 8.754, 10.781], [8.161, 10.785, 13.496], [5.457, 9.692, 10.572], [0.997, 1.673, 13.998], [9.304, 6.249, 5.654], [7.235, 2.443, 6.072], [7.643, 9.903, 6.474], [7.726, 0.898, 5.782], [8.816, 3.896, 9.977], [0.616, 5.649, 9.619], [0.268, 4.088, 5.738], [0.856, 7.983, 5.839], [8.507, 5.909, 24.327], [8.775, 7.615, 18.894], [1.963, 4.156, 23.951], [9.486, 2.452, 20.807], [8.505, 2.41, 24.322], [0.492, 11.158, 22.566], [9.878, 9.407, 22.852], [4.069, 8.005, 18.222], [0.369, 4.329, 19.243], [0.49, 4.159, 22.564], [3.508, 7.736, 20.066], [8.03, 9.266, 16.393], [7.155, 5.418, 20.114], [3.214, 11.164, 22.368], [0.43, 7.509, 17.71], [1.964, 11.158, 23.953], [1.964, 7.656, 23.947], [7.214, 7.657, 23.955], [6.856, 3.424, 15.494], [5.304, 4.28, 19.88], [4.63, 9.409, 22.849], [2.112, 11.099, 20.349], [3.258, 9.409, 24.319], [5.631, 10.894, 19.705], [7.668, 7.448, 20.466], [4.381, 9.48, 20.758], [7.211, 4.157, 23.952], [3.436, 11.343, 18.997], [9.006, 4.228, 19.994], [8.967, 7.443, 16.851], [0.815, 2.408, 24.379], [4.099, 10.358, 15.65], [3.258, 5.907, 24.317], [9.878, 2.408, 22.852], [1.986, 4.284, 20.392], [6.067, 9.411, 24.379], [5.74, 4.156, 22.561], [1.809, 8.969, 19.932], [8.455, 3.738, 18.163], [2.154, 0.526, 13.948], [7.305, 4.762, 16.861], [3.216, 7.659, 22.363], [6.17, 8.355, 14.755], [5.742, 7.659, 22.565], [4.625, 2.407, 22.852], [0.817, 5.91, 24.377], [9.133, 5.536, 16.323], [8.466, 11.158, 22.368], [7.213, 11.158, 23.951], [9.876, 5.908, 22.852], [8.508, 9.408, 24.325], [7.977, 8.909, 14.27], [0.817, 9.405, 24.378], [0.285, 7.6, 19.731], [9.061, 11.055, 20.262], [5.227, 2.376, 20.61], [9.605, 7.897, 14.928], [5.759, 4.127, 18.009], [4.58, 6.032, 20.719], [8.464, 7.658, 22.369], [0.492, 7.657, 22.557], [6.066, 5.907, 24.376], [5.744, 10.732, 17.763], [1.87, 6.403, 20.188], [4.629, 5.907, 22.847], [6.064, 2.407, 24.378], [3.211, 4.153, 22.364], [3.257, 2.409, 24.327], [3.398, 4.072, 19.109], [8.462, 4.161, 22.367], [1.744, 2.41, 20.913], [5.744, 11.159, 22.559], [4.368, 2.288, 16.753], [6.954, 6.778, 16.99], [6.894, 9.219, 20.186], [9.697, 9.136, 20.785], [10.795, 11.101, 19.236], [5.733, 8.725, 16.858], [7.524, 1.189, 19.333], [10.38, 1.422, 12.811], [0.852, 7.776, 13.551], [4.92, 7.021, 12.896], [8.427, 1.38, 16.734], [1.115, 5.608, 13.839], [1.9, 9.691, 17.147], [0.866, 4.516, 16.586], [9.637, 6.113, 20.768], [7.033, 2.798, 12.588], [7.679, 7.946, 12.529]]}, "run_times": ["melt and quench of 2 cells with the learned potential PET-MAD, 64 runs (161 atoms): 4,298 to 8,013 s each on 4 vCPUs (AMD EPYC).", "r²SCAN relaxation, 128 runs (161 atoms): 317 to 2,439 s each on 16 vCPUs (AMD EPYC, Intel Xeon).", "HSE06 single point, 4 runs (161 atoms): 705 to 939 s each on 16 vCPUs (AMD EPYC, Intel Xeon)."]}